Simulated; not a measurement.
{"formula": "LiNb6Cl19", "space_group": "Pmma", "property": "point defect", "of": {"defect": "Li vacancy"}, "method": {"name": "HSE06 supercell at one k-point, with the atoms held where r²SCAN+rVV10 left them after a search in PBEsol, and corrected for its size", "program": "VASP 6.6.1, with our DFT code for the band gap and the permittivities, and pydefect 0.10.1 for the correction"}, "notes": ["Charges from +3 to −1 were calculated, in a supercell of 104 atoms whose images lie 9.3 Å apart. There, at one mean-value k-point, away from Γ, VASP relaxed eleven defect structures with PBEsol, and then, with r²SCAN+rVV10, the best at each charge that the defect held. A relaxation stops, often at its first step in the second functional, once it is predicted to gain under 4 meV more in the first or 8 meV in the second, and that gain is counted. One that runs out of steps may have up to 50 meV left. The size correction (after Kumagai and Oba) uses a static permittivity of 4.1 to 7.5 by axis."], "caution": "Some of these results are doubtful; see the notes after them.", "structure": {"cell": {"a": 28.051, "b": 6.772, "c": 6.411}, "sites": [["Li", "2a", 0, 0, 0], ["Nb", "4j", 0.1893, 0.5, 0.2832], ["Nb", "8l", 0.1057, 0.2879, 0.1561], ["Cl", "2f", 0.25, 0.5, 0.5806], ["Cl", "4i", 0.0557, 0, 0.3099], ["Cl", "4i", 0.1534, 0, 0.0119], ["Cl", "4j", 0.0505, 0.5, 0.3373], ["Cl", "4j", 0.1547, 0.5, 0.9345], ["Cl", "4k", 0.25, 0.2619, 0.1356], ["Cl", "8l", 0.0552, 0.2539, 0.8573], ["Cl", "8l", 0.1507, 0.2456, 0.4795]], "relaxed_in": "r²SCAN+rVV10", "starting_structure": "a measured one from the Crystallography Open Database"}, "values": {"stable_charges": null, "transition_levels": null}, "ground_state": {"method": "r²SCAN+rVV10", "program": "our DFT code", "energy_above_hull_meV_per_atom": 0, "magnetic_order": "none"}, "notes_on_the_results": {"notes": ["VASP then ran HSE06 on two of the defect's structures and on the perfect cell, with the atoms held. Those are the states that were stable in r²SCAN or might become so, and the hybrid hasn't tested any other charge. The valence-band top is the perfect cell's highest level, moved by r²SCAN's step from its k-point to the true top, and the gap of 1.7 eV is HSE06's by our DFT code.", "Its levels in HSE06 aren't settled, since not every run finished soundly.", "Counting from the valence-band top, the study from r²SCAN+rVV10's energies, in the same gap, has (0/−1) at 0.25 eV.", "These further numbers aren't settled. HSE06 has only a state at a charge of −1, and so no level.", "The remaining notes are on the crystal's structure and ground state.", "At its size, the gap in r²SCAN+rVV10 is typically 20 to 40% too narrow, by our tests, and can be under half the real one."], "on_the_method": {"known_error": "This sort of defect wasn't checked systematically, but donors' levels deeper than 0.1 eV were 0.3 eV from measured ones on average, and anion vacancies' 0.5 eV."}}, "run_times": {"this_property": ["Our DFT code, r²SCAN single point, 2 runs (52 atoms): 12 s (12 k-points) and 36 s (32 k-points) on 16 vCPUs (AMD EPYC).", "Our DFT code, r²SCAN single point with band energies, 4 runs (52 atoms): from 22 s (25 k-points, bands at 4 k-points) to 43 s (24 k-points, bands at 62 k-points) on 16 vCPUs, summing to 2.3 min.", "Our DFT code, HSE06 single point with band energies (52 atoms, 9 k-points, bands at 2 k-points): 10 min on 32 vCPUs (Intel Xeon).", "Our DFT code, r²SCAN DFPT Γ-point phonons, permittivity and Born charges with their ground state (52 atoms, 24 k-points, further k-points of its own for the field's response): 15 min on 16 vCPUs (Intel Xeon).", "pydefect, finite-size charge corrections, 11 runs: 3 to 4 s each on 4 vCPUs (AMD EPYC), summing to 38 s.", "Its runs, timed or not, include those on the perfect crystal, and the semilocal search for the defect's structures."]}}